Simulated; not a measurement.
{"formula": "La3ZnGaSe7", "space_group": "P6_3", "property": "point defect", "of": {"defect": "La vacancy"}, "method": {"name": "HSE06 supercell at one k-point, with the atoms held where r²SCAN+rVV10 left them after a search in PBEsol, and corrected for its size", "program": "VASP 6.6.1, with our DFT code for the band gap and the permittivities, and pydefect 0.10.1 for the correction", "known_error": "This sort of defect wasn't checked systematically, but donors' levels deeper than 0.1 eV were 0.3 eV from measured ones on average, and anion vacancies' 0.5 eV; it binds localised holes less deeply than our study in r²SCAN, by up to 2 eV in the widest gaps."}, "notes": ["Charges from +1 to −3 were calculated, in a supercell of 48 atoms whose images lie 10.6 Å apart. There, at one mean-value k-point, away from Γ, VASP relaxed 54 defect structures with PBEsol, and then, with r²SCAN+rVV10, the best at each charge that the defect held. A relaxation stops, often at its first step in the second functional, once it is predicted to gain under 4 meV more in the first or 8 meV in the second, and that gain is counted. One that runs out of steps may have up to 50 meV left. The size correction (after Kumagai and Oba) uses a static permittivity of 15.5 to 16.6 by axis.", "VASP then ran HSE06 on six of the defect's structures and on the perfect cell, with the atoms held. Those are the states that were stable in r²SCAN or might become so, and the hybrid hasn't tested any other charge. The valence-band top is the perfect cell's highest level, moved by r²SCAN's step from its k-point to the true top, and the gap of 2.5 eV is HSE06's by our DFT code.", "Only the nearest neighbours are listed, so longer bonds may be left out.", "The remaining notes are on the crystal's structure and ground state.", "The gap in r²SCAN+rVV10 is typically 20 to 30% too narrow, by our tests."], "caution": "Some of these results are doubtful; see the notes after them.", "values": {"host_band_gap_eV": 2.45, "stable_charges": [1, -1, -3], "further_charges_may_be_stable": true, "transition_levels": [{"charges": "+1/-1", "above_valence_band_eV": 0.73, "below_conduction_band_eV": 1.72}, {"charges": "-1/-3", "above_valence_band_eV": 0.83, "below_conduction_band_eV": 1.63}]}, "structure": {"cell": {"a": 10.616, "c": 6.366}, "sites": [["La", "6c", 0.1458, 0.3744, 0], ["Zn", "2a", 0, 0, 0.4359], ["Ga", "2b", "1/3", "2/3", 0.5872], ["Se", "2b", "1/3", "2/3", 0.2146], ["Se", "6c", 0.0934, 0.5736, 0.7328], ["Se", "6c", 0.1007, 0.2547, 0.4677]], "relaxed_in": "r²SCAN+rVV10", "starting_structure": "a guess, made by putting other elements into another crystal's structure, and relaxing or resizing it with learned potentials"}, "ground_state": {"method": "r²SCAN+rVV10", "program": "our DFT code", "energy_above_hull_meV_per_atom": 0, "magnetic_order": "none"}, "notes_on_the_results": {"notes": ["As the Fermi level rises through the gap, the defect's charge goes from +1 to −1, then −3. (+1/−1) lies 0.73 eV above the valence-band top and 1.72 eV below the conduction-band bottom. It takes more than one electron at once (negative U), and there the charge 0 lies 0.41 eV higher. (−1/−3) lies 0.83 eV above the valence-band top and 1.63 eV below the conduction-band bottom. It takes more than one electron at once, but there the charge −2 lies 0.05 eV higher, so near that a negative U isn't shown.", "Counting from the valence-band top, the study from r²SCAN+rVV10's energies, in the same gap, has (+1/−2) at 0.57 eV; (−2/−3) at 0.90 eV. That study's energy at a charge of −2 isn't plain r²SCAN's, whose self-interaction tends to spread a carrier. The trapped hole's energy is taken from its orbital, as calculated in the same structure without that carrier.", "At a charge of −3, its 8 nearest Se (at first 2.98 to 3.57 Å away) move by up to 0.1 Å outwards and 0.1 Å inwards, and its nearest Zn (at first 3.49 Å away) moves about 0.15 Å inwards. At a charge of −1, one Se atom nearby moves 1.5 Å towards the site, and then has 1 Se at 2.42 Å and 1 Ga at 2.53 Å, while one other Se atom moves 0.8 Å away from the site. At a charge of +1, one Se atom nearby moves 2.1 Å towards the site, and then has 2 Se at 2.41 Å.", "With self-interaction taken out, the study in r²SCAN traps a hole 0.90 eV from the valence-band top, at a charge of −2. Methods can differ by half an eV or more on such a carrier, even on one structure.", "At a charge of +1 at least one starting structure didn't settle, or rearranged the whole cell, and is left out. At a charge of −1 or above, the vacancy's holes can bond the anions around it in many ways. So further starting structures brought those anions together, or moved one towards the empty site. The most promising new structures, if any, were also relaxed in r²SCAN+rVV10, and count where it finds them clearly lower. A still lower one isn't ruled out. Much of the conduction-band bottom lies on La, whose 4f levels r²SCAN+rVV10 misplaces, so the defect's levels are less sure than usual.", "HSE06 often makes so wide a gap too narrow, by a few tenths of an eV or, in the widest, by over 2 eV, so levels may lie further from one edge or both than is given, and one just inside the true gap may be missed."]}, "run_times": {"this_property": ["Our DFT code, r²SCAN single point (24 atoms, 36 k-points): 31 s on 4 vCPUs (AMD EPYC).", "Our DFT code, r²SCAN single point (24 atoms, 96 k-points): 16 s on 16 vCPUs (AMD EPYC).", "Our DFT code, r²SCAN single point with band energies, 2 runs (24 atoms, 36 k-points): 29 s (bands at 37 k-points) and 53 s (bands at 55 k-points) on 16 vCPUs (AMD EPYC).", "Our DFT code, r²SCAN single point with band energies, 2 runs (24 atoms): 40 s (36 k-points, bands at 6 k-points) and 63 s (45 k-points, bands at 4 k-points) on 4 vCPUs.", "Our DFT code, HSE06 single point with band energies (24 atoms, 36 k-points, bands at 3 k-points): 8.3 min on 32 vCPUs (Intel Xeon).", "Our DFT code, r²SCAN DFPT Γ-point phonons, permittivity and Born charges with their ground state (24 atoms, 45 k-points, further k-points of its own for the field's response): 7.8 min on 16 vCPUs (Intel Xeon).", "pydefect, finite-size charge corrections, 73 runs: 2 to 5 s each on 4 vCPUs, summing to 3.0 min.", "Its runs, timed or not, include those on the perfect crystal, and the semilocal search for the defect's structures."]}}